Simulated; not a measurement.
{"material": "amorphous Si₈₅C₁₅ at 2.435 g/cm³", "family": "covalent amorphous films", "design": {"base": "Si", "second": "C", "second_percent": 15, "third": null, "third_percent": 0, "fourth": null, "fourth_percent": 0, "packing": 102}, "nominal_atomic_percent": {"C": 15.0, "Si": 85.0}, "method": "One cell of this glass, which learned potentials quenched from the melt and DFT then relaxed. One cell's values scatter about the glass's. Springs hindered gas molecules from forming while it was hot, and where there is Si they also hinder any O from bonding to C or H. The density is an input. So fast a quench leaves far more dangling bonds than a real film has, and the composition may really crystallise or unmix. VASP then calculated the cells in r²SCAN+rVV10 at one k-point, without spin. A cell counts as relaxed if no force is over 0.15 eV/Å. A learned potential proposes how the ions follow a strain or a field, and directions in which it slides are pinned. That can leave one cell's modulus a fifth too high. The moduli are Voigt's averages, an upper bound. Neighbours are counted within 0.4 Å of the sum of their covalent radii but not across four-membered rings, and their means are over the atoms other than hydrogen. The mean bond length averages each kind of bond's median, and leaves out bonds to hydrogen. The formation energy is from the elements' crystals and molecules, whose runs had their own cutoff and k-meshes, with no correction. The electrons' responses are plain r²SCAN's. The spectrum is of independent electrons on a finer mesh, with the empty bands raised by HSE06's shift. The index is at 633 nm, from ε∞ in a finite field, with that spectrum's dispersion. A defect's absorption can pull a cell's index below √ε∞.", "check_against_measurements": {"summary": "Against measurements on deposited films, at their measured densities, this method's mean error, and its root-mean-square error in a change, were: Young's modulus 15% high and 31% (9 cases, and 4 with no value); index 31% high and 76% (10 cases, and 7 with no value); dielectric constant κ 4% low and 23% (13 cases, and 1 with no value). Over amorphous materials of all sorts, they were 1% high and 2% for 50 bond lengths, and 1% high and 13% for 53 coordination numbers. The index did no better than predicting no change. No formation energy or thermal conductivity was compared.", "properties": {"Young's modulus": {"bar": "missed, with an error in a change of 31%, against a bar of 22% and 143% for predicting no change", "least_change_taken_as_resolved": "37%"}, "dielectric constant κ": {"bar": "missed, with an error in a change of 23%, against a bar of 15% and 40% for predicting no change", "least_change_taken_as_resolved": "27%"}, "mean bond length": {"bar": "missed, with an error in a change of 2.7% among films, against a bar of 2% and 22% for predicting no change", "least_change_taken_as_resolved": "4%"}, "mean coordination number": {"bar": "missed, with an error in a change of 13% (15% among films), against a bar of 10% and 69% for predicting no change", "least_change_taken_as_resolved": "17%"}}, "failed": {"refractive index": "an error in a change of 76%, against a bar of 3.5% and 18% for predicting no change"}}, "atoms_in_the_cell": {"C": 15, "Si": 85}, "density_g_per_cm3": 2.435, "youngs_modulus_gpa": 141.127, "mean_coordination": 3.96, "mean_bond_length_angstrom": 2.247, "formation_energy_ev_per_atom": 0.277, "pressure_gpa": -2.527, "bulk_modulus_gpa": 82.282, "shear_modulus_gpa": 58.118, "hse06_gap_between_levels_at_gamma_ev": 0.439, "failures": ["It gave no response to a field. Its gap in r²SCAN is under 0.25 eV, which is too narrow for a finite field."], "structure_from_the_learned_potential": {"cubic_cell_side_angstrom": 12.053, "positions_angstrom": {"C": [[7.593, 8.686, 7.964], [7.052, 0.835, 0.525], [4.641, 11.875, 2.396], [9.93, 0.08, 1.041], [0.511, 9.171, 7.894], [7.9, 7.744, 10.935], [8.265, 10.771, 10.483], [9.17, 1.83, 10.474], [10.291, 10.982, 4.11], [9.394, 9.475, 1.274], [9.459, 10.733, 7.208], [7.502, 11.246, 3.118], [10.264, 8.584, 9.21], [6.312, 9.712, 0.632], [10.072, 8.071, 5.97]], "Si": [[6.857, 6.436, 11.858], [0.71, 1.94, 0.512], [9.506, 7.707, 2.135], [5.83, 9.115, 7.373], [2.553, 3.219, 8.128], [11.555, 4.868, 11.004], [0.941, 2.528, 6.512], [10.992, 10.522, 0.902], [2.769, 10.038, 0.136], [3.767, 8.806, 3.732], [6.852, 7.692, 9.38], [9.576, 7.223, 10.302], [5.262, 6.84, 6.718], [11.882, 9.433, 9.477], [3.392, 0.968, 5.756], [11.819, 5.555, 8.648], [10.995, 4.719, 4.628], [2.531, 1.164, 9.36], [2.591, 7.699, 0.251], [10.739, 0.601, 4.994], [10.519, 1.488, 9.195], [4.676, 8.562, 9.47], [3.26, 6.834, 10.141], [7.053, 2.637, 1.349], [3.819, 3.798, 11.536], [8.693, 0.334, 11.614], [1.701, 1.782, 2.655], [10.601, 1.861, 1.343], [7.825, 4.257, 11.851], [0.734, 7.093, 1.523], [6.518, 3.057, 7.372], [4.908, 12.048, 4.279], [2.105, 5.579, 8.473], [1.559, 4.978, 2.166], [6.088, 7.961, 1.431], [3.83, 1.498, 11.308], [9.514, 9.897, 5.572], [1.176, 3.704, 4.311], [6.468, 11.305, 9.994], [2.124, 8.403, 5.274], [7.314, 0.832, 6.732], [1.676, 10.116, 6.886], [11.234, 3.313, 7.864], [8.033, 9.424, 11.858], [10.758, 6.665, 0.323], [8.788, 5.715, 8.353], [9.63, 4.316, 6.562], [0.466, 8.183, 3.616], [10.262, 2.587, 3.593], [7.559, 4.059, 5.484], [0.617, 10.644, 11.275], [9.649, 0.459, 7.165], [3.853, 5.065, 2.836], [6.089, 1.258, 10.985], [5.124, 5.477, 10.481], [7.469, 9.715, 4.271], [7.538, 2.791, 9.905], [1.482, 4.075, 0.011], [8.458, 7.431, 6.79], [0.47, 0.776, 10.436], [7.448, 7.61, 3.237], [7.121, 0.629, 4.356], [10.602, 7.146, 4.315], [6.335, 11.407, 1.64], [5.756, 11.429, 7.819], [2.946, 6.472, 6.415], [11.804, 10.354, 3.145], [6.322, 5.499, 8.418], [4.245, 3.012, 6.566], [3.794, 1.348, 1.686], [9.88, 3.239, 11.596], [4.845, 3.403, 1.558], [5.332, 9.831, 5.105], [3.271, 4.599, 5.052], [9.197, 11.063, 2.488], [4.041, 7.235, 2.051], [3.385, 11.683, 7.702], [7.912, 2.668, 3.584], [11.178, 7.942, 7.591], [7.014, 6.368, 5.207], [0.98, 0.194, 5.834], [1.496, 11.755, 3.561], [5.0, 10.007, 11.273], [8.908, 9.851, 8.723], [3.21, 10.653, 2.396]]}}, "structure_relaxed_by_dft": {"cubic_cell_side_angstrom": 12.053, "positions_angstrom": {"C": [[7.588, 8.714, 7.957], [7.051, 0.843, 0.525], [4.641, 11.891, 2.39], [9.934, 0.085, 1.057], [0.555, 9.132, 7.918], [7.883, 7.747, 10.932], [8.281, 10.774, 10.489], [9.173, 1.822, 10.481], [10.314, 11.002, 4.143], [9.408, 9.46, 1.294], [9.586, 10.7, 7.234], [7.508, 11.241, 3.131], [10.286, 8.571, 9.228], [6.304, 9.714, 0.636], [10.096, 8.041, 5.967]], "Si": [[6.851, 6.44, 11.88], [0.682, 1.968, 0.508], [9.502, 7.675, 2.166], [5.816, 9.126, 7.351], [2.572, 3.231, 8.096], [11.572, 4.82, 10.981], [0.933, 2.544, 6.502], [11.013, 10.527, 0.935], [2.78, 10.063, 0.166], [3.794, 8.781, 3.707], [6.832, 7.745, 9.379], [9.567, 7.214, 10.306], [5.231, 6.802, 6.722], [11.929, 9.378, 9.518], [3.376, 0.974, 5.734], [11.79, 5.553, 8.609], [11.003, 4.726, 4.671], [2.525, 1.178, 9.341], [2.568, 7.723, 0.214], [10.734, 0.637, 5.019], [10.529, 1.479, 9.209], [4.659, 8.604, 9.465], [3.215, 6.869, 10.098], [7.047, 2.654, 1.331], [3.84, 3.817, 11.538], [8.698, 0.331, 11.628], [1.698, 1.799, 2.639], [10.575, 1.884, 1.354], [7.797, 4.263, 11.778], [0.704, 7.121, 1.463], [6.503, 2.957, 7.347], [4.911, 0.022, 4.272], [2.075, 5.572, 8.451], [1.51, 5.007, 2.168], [6.067, 7.967, 1.449], [3.833, 1.511, 11.28], [9.558, 9.889, 5.595], [1.159, 3.697, 4.282], [6.483, 11.304, 9.992], [2.146, 8.393, 5.252], [7.35, 0.81, 6.716], [1.696, 10.089, 6.879], [11.227, 3.278, 7.869], [8.034, 9.427, 11.868], [10.718, 6.61, 0.314], [8.761, 5.709, 8.38], [9.601, 4.275, 6.598], [0.473, 8.18, 3.603], [10.259, 2.6, 3.612], [7.536, 4.049, 5.5], [0.63, 10.634, 11.3], [9.655, 0.439, 7.181], [3.828, 5.066, 2.822], [6.088, 1.263, 10.971], [5.093, 5.51, 10.496], [7.526, 9.71, 4.306], [7.527, 2.757, 9.852], [1.507, 4.096, 0.013], [8.475, 7.435, 6.817], [0.467, 0.768, 10.448], [7.443, 7.609, 3.248], [7.13, 0.645, 4.352], [10.626, 7.121, 4.315], [6.335, 11.414, 1.639], [5.757, 11.461, 7.813], [2.921, 6.454, 6.387], [11.817, 10.363, 3.184], [6.312, 5.539, 8.462], [4.249, 3.02, 6.527], [3.776, 1.357, 1.658], [9.862, 3.245, 11.598], [4.841, 3.402, 1.568], [5.359, 9.836, 5.076], [3.271, 4.578, 5.027], [9.217, 11.069, 2.508], [4.018, 7.217, 2.01], [3.374, 11.694, 7.688], [7.901, 2.694, 3.568], [11.19, 7.948, 7.592], [7.02, 6.376, 5.237], [0.94, 0.178, 5.884], [1.514, 11.782, 3.574], [4.988, 10.037, 11.277], [8.945, 9.858, 8.725], [3.217, 10.65, 2.426]]}}, "run_times": ["melt and quenches on learned NEPs in LAMMPS, and an anneal on PET-MAD-S 1.6, 6 runs (100 atoms): 4,118 to 4,319 s each on 4 vCPUs (AMD EPYC).", "r²SCAN+rVV10 relaxation in VASP, 6 runs (100 atoms): 329 to 1,067 s each on 16 vCPUs (AMD EPYC, Intel Xeon).", "r²SCAN response to a field in VASP, 2 runs (100 atoms): 987 to 1,978 s each on 16 vCPUs (AMD EPYC, Intel Xeon).", "r²SCAN+rVV10 force constants in VASP, 2 runs (100 atoms): 383 to 567 s each on 16 vCPUs (Intel Xeon).", "r²SCAN+rVV10 elastic constants in VASP, 6 runs (100 atoms): 861 to 1,426 s each on 16 vCPUs (AMD EPYC).", "HSE06 levels in VASP, 4 runs (100 atoms): 102 to 143 s each on 16 vCPUs (AMD EPYC).", "r²SCAN optical spectrum in VASP, 4 runs (100 atoms): 434 to 852 s each on 16 vCPUs (AMD EPYC, Intel Xeon).", "r²SCAN response to a field in VASP, with no result, 2 runs: 85 to 125 s each on 16 vCPUs (AMD EPYC)."]}